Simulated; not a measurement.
{"title": "BH₃(g) → BH₂* + H*, at neighbouring atoms of two dimers in one row (bare Si and bare Ge) on Si(001)-2×1", "sort": "dissociative adsorption", "process": "epitaxy on Si from the vapour, or its doping, pretreatment or contamination", "equation": "BH₃(g) → BH₂* + H*", "surface": "Si(001)-2×1: rows of dimers, eight to a cell. It is clean. The site is neighbouring atoms of two dimers in one row (Si and Ge), which are bare. In the equation, * marks a group on the surface.", "molecules": ["borane"], "series": [{"series": "dissociative adsorption, as the site's atoms change (reaction: BH₃(g) → BH₂* + H*; crystal: Si; face: (001)-2×1; cover of the other sites: none; site: neighbouring atoms of two dimers in one row)", "what_changes": "the site's atoms", "here": "at neighbouring atoms of two dimers in one row (bare Si and bare Ge)"}, {"series": "dissociative adsorption, as the reaction changes (crystal: Si; face: (001)-2×1; cover of the other sites: none; at neighbouring atoms of two dimers in one row (bare Si and bare Ge))", "what_changes": "the reaction", "here": "BH₃(g) → BH₂* + H*"}, {"series": "dissociative adsorption, as the site changes (reaction: BH₃(g) → BH₂* + H*; crystal: Si; face: (001)-2×1; cover of the other sites: none; site's atoms: Si and Ge)", "what_changes": "the site", "here": "at neighbouring atoms of two dimers in one row (bare Si and bare Ge)"}], "method": {"slab": "The slab has 7 atomic layers, and was built at the bulk's r²SCAN+rVV10 lattice constants. Its lowest two layers are held, as is the underside's ending of H. The top's reconstruction and cover were chosen, and weren't tested against others. For this record DFT relaxed all but the 64 held atoms of the slab's 144 (GeSi₁₁₁H₃₂), in a periodic cell of 15.37 by 15.37 Å at 90° (2.36 nm²) that is 25 Å high.", "dft": "Plane-wave PAW DFT in our DFT code, with a cutoff of 510 eV (around which the plane waves fade out), the single k-point (0.25, 0.25), Gaussian smearing of 0.02 eV and a dipole correction. Each gas is one molecule in a box, at the same cutoff. Structures were converged on r²SCAN+rVV10's own forces, to 0.03 eV/Å unless a doubt says otherwise, by our optimiser, in which a learned potential only chooses the next point. Each energy is then a single point with a search for lower electronic states, magnetic ones included. The values in HSE06-D3(BJ), rev-vdW-DF2 and RPBE are such single points on r²SCAN+rVV10's structures, and not those methods' own minima or saddles. RPBE has no dispersion term, so can put a state that dispersion binds, as it does a large adsorbed molecule, far too high.", "search": "Paths were searched with the potential PET-MAD (PET-MAD-S 1.6, learned from r²SCAN without spin), with D3(BJ) added. From 2 choices of reacting atoms it relaxed 96 poses with the bonds half made, tried to climb from 8 of them to saddles, and drove the bonds from 10 other starts, and found 11 paths, repeats included. The choices were of these sorts: BH₂ goes to the Si atom and H to the Ge atom; BH₂ goes to the Ge atom and H to the Si atom. 3 of the lowest paths were then tried in DFT. The record gives one that runs downhill from the gas if there is one, and otherwise the lowest, preferring those without side reactions. Each saddle has a negative curvature in DFT, and was followed down on both sides. A lower path, or another reaction altogether, may exist. Any barrier between the gas and the path's start wasn't searched for in DFT.", "zero_point_terms": "They are harmonic, from the vibrations of 11 atoms at and around the reacting bonds, with all the others held. Each is for r²SCAN+rVV10's own states, and needn't suit a method whose value is between others.", "warnings": "The optimiser's points go through the program's interface for dynamics, which can warn of a trajectory's energy whenever the search jumps to an unrelated structure. A real change of electronic state at a given structure shows against its single point, and is then listed as a doubt."}, "known_errors": ["This sort of step missed our check against measurements. Against 3 measured activation energies of hydrides' and HCl's sticking on Si(001) and Ge(001), with zero-point terms added and the lowest of our mechanisms for each, r²SCAN+rVV10 was off by 0.33 eV on average (98% of their mean size), and too low in each. On the same structures the error was 0.26 eV (77%) in HSE06-D3(BJ), 0.21 eV (62%) in rev-vdW-DF2, 0.19 eV (57%) in RPBE. An apparent activation energy of sticking is only a rough measure of the saddle's energy from the gas.", "In 94 random steps of this kind, a second search with two to four times the tries found a path more than 0.1 eV lower, or one with no barrier, in 6, where barriers averaged 1.0 eV. Six slower ones hadn't ended, and neither search can find a mechanism that wasn't among its routes.", "On our structures, mostly of non-metals, VASP's single points repeated 133 of r²SCAN+rVV10's barriers to 0.008 eV on average (1% of their mean size), and 159 reaction energies to 0.012 eV (1%). A finer k-mesh moved such values by under 0.01 eV on average (under 1%), and by 0.17 eV at most.", "Energies are electronic ones, extrapolated to no smearing, with no zero-point, thermal or entropy terms and no spin–orbit coupling. They hold for this slab and coverage, and the slab's size wasn't varied for this case."], "doubts": ["Some of these results are doubtful; see the notes after them."], "reacting_bonds": {"site_and_mechanism": "BH₂ goes to the Ge atom and H to the Si atom", "bonds_to_form": ["B145–Ge15", "H146–Si11"], "bonds_to_break": ["B145–H146"]}, "outcome": "One saddle was found on the path.", "values": [{"quantity": "barrier, for a later part of the step", "definition": "The energy of the saddle less that of the adsorbed complex. The path itself starts 1.10 eV above the latter, and no barrier between those two was calculated.", "eV": {"r²SCAN+rVV10": 1.14, "HSE06-D3(BJ)": 1.15, "rev-vdW-DF2": 1.09, "RPBE": 1.13}, "agreement": "The slab's 3 methods with dispersion span 0.06 eV, or 5% of r²SCAN+rVV10's value.", "zero_point_term_to_add_eV": {"r²SCAN+rVV10": -0.07}}, {"quantity": "saddle's energy from the gas, for a later part of the step", "definition": "The energy of the saddle less that of the reactants apart. It's negative where the saddle lies below the gas's level.", "eV": {"r²SCAN+rVV10": -1.05, "HSE06-D3(BJ)": -0.99, "rev-vdW-DF2": -0.86, "RPBE": -0.5}, "agreement": "The slab's 3 methods with dispersion agree on the sign, and span 0.19 eV, or 18% of r²SCAN+rVV10's value. RPBE, without dispersion, has the same sign as r²SCAN+rVV10.", "zero_point_term_to_add_eV": {"r²SCAN+rVV10": 0.03}}, {"quantity": "reverse barrier, for a part of the step", "definition": "The energy of the saddle less that of the path's end.", "eV": {"r²SCAN+rVV10": 0.38, "HSE06-D3(BJ)": 0.34, "rev-vdW-DF2": 0.32, "RPBE": 0.33}, "agreement": "The slab's 3 methods with dispersion span 0.06 eV, or 16% of r²SCAN+rVV10's value.", "zero_point_term_to_add_eV": {"r²SCAN+rVV10": -0.03}}, {"quantity": "adsorption energy", "definition": "The energy of the adsorbed complex less that of the reactants apart. It's negative where the gas binds, before it reacts. Only places near the reacting sites were searched.", "eV": {"r²SCAN+rVV10": -2.18, "HSE06-D3(BJ)": -2.13, "rev-vdW-DF2": -1.95, "RPBE": -1.63}, "agreement": "The slab's 3 methods with dispersion agree on the sign, and span 0.23 eV, or 11% of r²SCAN+rVV10's value. RPBE, without dispersion, has the same sign as r²SCAN+rVV10.", "zero_point_term_to_add_eV": {"r²SCAN+rVV10": 0.1}}, {"quantity": "reaction energy", "definition": "The energy of the path's end less that of the reactants apart. It's negative where the step releases energy. The product is the minimum in which this path ends, and may not be the lowest.", "eV": {"r²SCAN+rVV10": -1.42, "HSE06-D3(BJ)": -1.33, "rev-vdW-DF2": -1.18, "RPBE": -0.82}, "agreement": "The slab's 3 methods with dispersion agree on the sign, and span 0.24 eV, or 17% of r²SCAN+rVV10's value. RPBE, without dispersion, has the same sign as r²SCAN+rVV10.", "zero_point_term_to_add_eV": {"r²SCAN+rVV10": 0.07}}, {"quantity": "reaction energy to the lowest product found", "definition": "The same equation's energy, to the lowest product of a separate search over sites and conformers, which a learned potential proposed and DFT relaxed. No path to that product was calculated. This case's series take this value. Its route or site, before it relaxed: BH₂ goes to the Si atom and H to the Ge atom. In it Si11 is bonded to B145, Si23, Si27 and Si12; Ge15 is bonded to H146, Si27, Si31 and Si16; B145 is bonded to H147, H148, Si11 and Si12; H146 is bonded to Ge15. It has unpaired, opposed spins, unlike the path's end.", "eV": {"r²SCAN+rVV10": -2.2, "HSE06-D3(BJ)": -2.0, "rev-vdW-DF2": -1.76, "RPBE": -1.4}, "agreement": "The slab's 3 methods with dispersion agree on the sign, and span 0.44 eV, or 20% of r²SCAN+rVV10's value. RPBE, without dispersion, has the same sign as r²SCAN+rVV10."}], "notes": ["No rate is given, since the barrier or the vibrations that were calculated don't support one.", "HSE06-D3(BJ)'s values are less sure, since the program warned of the surface before the step, the saddle, the path's end and the adsorbed complex (dispersion reference change)."], "states": {"about": "All of these are r²SCAN+rVV10's, unless a key names another method. An atom's number is its place in the cell, and a bonded neighbour is any atom within about 1.3 times the sum of the covalent radii, which at a saddle can be a mere contact. Energies count from the surface before the step, with any arriving gas far away. An imaginary wavenumber is from DFT's curvature along a direction that the optimiser's model gave, so its size is a lower limit. Stiff vibrations are the harmonic ones above 1300 cm⁻¹, of the atoms around the reacting bonds alone. Bader's charges are left out where their basins were doubtful, and on a slab with covalent bonds between like atoms, where their signs can mislead. Löwdin's are on another scale, and are too positive by the electrons that their orbitals miss, as their mean shows. A slab's gap and edges are those of the whole thin slab at its k-points, surface states and underside included, so they aren't the material's own. Those points omit Γ, so they can overstate even the slab's gap, and serve only to compare states. Where a molecule has no bound empty level, its LUMO is a state of its box. The dipole is the whole cell's, and is positive where its positive end is on top.", "in_order": [{"state": "the surface before the step", "is": "a minimum", "bonded_neighbours_Å": {"Si11": "Si27 2.32, Si23 2.33, Si12 2.34", "Ge15": "Si16 2.45, Si27 2.47, Si31 2.47"}, "loewdin_charges_e": {"Si11": 0.24, "Ge15": -0.16, "mean of all atoms": 0.04}, "gap_eV": {"r²SCAN+rVV10": 0.59, "HSE06-D3(BJ)": 0.97}, "band_edges_from_the_vacuum_eV": {"r²SCAN+rVV10": {"highest_filled": -5.33, "lowest_empty": -4.74}, "HSE06-D3(BJ)": {"highest_filled": -5.49, "lowest_empty": -4.53}}, "dipole_e_Å": -0.3}, {"state": "the arriving gas", "is": "a molecule of BH₃", "lengths_Å": {"B145–H146": 1.19}, "stiff_vibrations_per_cm": [2560, 2691, 2692], "bonded_neighbours_Å": {"B145": "H147 1.19, H148 1.19, H146 1.19", "H146": "B145 1.19"}, "loewdin_charges_e": {"B145": 0.02, "H146": 0.06, "mean of all atoms": 0.05}, "homo_lumo_gap_eV": {"r²SCAN+rVV10": 6.27, "HSE06-D3(BJ)": 7.17}}, {"state": "the adsorbed complex", "is": "a minimum off the path, the lowest that was found with the gas whole, which may lie at another site", "energy_eV": -2.18, "lengths_Å": {"B145–H146": 1.2, "B145–Si12": 2.03, "H148–Si11": 1.61}, "stiff_vibrations_per_cm": [1332, 1704, 2532, 2625], "bonded_neighbours_Å": {"Si11": "H148 1.61, B145 2.28, Si27 2.34, Si23 2.35, Si12 2.36", "Si12": "B145 2.03, Si24 2.34, Si28 2.34, Si11 2.36", "B145": "H147 1.20, H146 1.20, H148 1.42, Si12 2.03, Si11 2.28", "H146": "B145 1.20", "H148": "B145 1.42, Si11 1.61"}, "loewdin_charges_e": {"Si11": 0.3, "Si12": 0.16, "B145": -0.48, "H146": 0.09, "H148": 0.09, "mean of all atoms": 0.04}, "gap_eV": {"r²SCAN+rVV10": 0.64, "HSE06-D3(BJ)": 1.02}, "dipole_e_Å": -0.35, "other_bonds_since_the_reactants": "Si11–B145, Si11–H148 and Si12–B145 formed"}, {"state": "the path's start", "is": "a minimum", "energy_eV": -1.08, "lengths_Å": {"B145–Ge15": 2.14, "H146–Si11": 1.66, "B145–H146": 1.44}}, {"state": "the saddle", "is": "a saddle", "energy_eV": -1.05, "lengths_Å": {"B145–Ge15": 2.1, "H146–Si11": 1.58, "B145–H146": 1.77}, "angles_deg": {"H146–B145–Ge15": 108, "B145–H146–Si11": 129}, "imaginary_wavenumber_per_cm": 341, "stiff_vibrations_per_cm": [1729, 2569, 2686], "bonded_neighbours_Å": {"Si11": "H146 1.58, Si27 2.33, Si23 2.40, Si12 2.43", "Ge15": "B145 2.10, Si27 2.40, Si16 2.42, Si31 2.43", "B145": "H148 1.19, H147 1.19, Ge15 2.10", "H146": "Si11 1.58"}, "loewdin_charges_e": {"Si11": 0.21, "Ge15": 0.05, "B145": -0.22, "H146": -0.02, "mean of all atoms": 0.04}, "gap_eV": {"r²SCAN+rVV10": 0.52, "HSE06-D3(BJ)": 0.87}, "dipole_e_Å": -0.29}, {"state": "the path's end", "is": "a minimum", "energy_eV": -1.42, "lengths_Å": {"B145–Ge15": 2.0, "H146–Si11": 1.49, "B145–H146": 3.29}, "stiff_vibrations_per_cm": [2160, 2580, 2695], "bonded_neighbours_Å": {"Si11": "H146 1.49, Si23 2.36, Si27 2.36, Si12 2.44", "Ge15": "B145 2.00, Si31 2.39, Si16 2.41, Si27 2.46", "B145": "H148 1.19, H147 1.19, Ge15 2.00", "H146": "Si11 1.49"}, "loewdin_charges_e": {"Si11": 0.16, "Ge15": 0.08, "B145": -0.15, "H146": -0.05, "mean of all atoms": 0.04}, "gap_eV": {"r²SCAN+rVV10": 0.49, "HSE06-D3(BJ)": 0.8}, "dipole_e_Å": -0.26}]}, "structures": {"about": "Positions in Å of the reacting groups and the atoms that hold them, with the vacuum along +z. The slab is periodic in its plane, so two bonded atoms may be printed a cell apart. The minima and saddles are r²SCAN+rVV10's.", "the path's start": "Si11 8.56 7.87 14.84; Si12 10.93 7.77 15.30; Ge15 8.34 11.29 15.10; Si16 10.68 11.50 14.53; Si23 7.78 5.78 13.93; Si27 7.84 9.61 13.48; Si31 7.73 13.33 13.89; B145 7.72 9.97 16.67; H146 7.98 8.64 16.20; H147 6.52 9.93 16.70; H148 8.37 9.96 17.67", "the saddle": "Si11 8.51 7.84 14.91; Si12 10.91 7.75 15.29; Ge15 8.35 11.34 15.07; Si16 10.70 11.50 14.53; Si23 7.79 5.78 13.91; Si27 7.84 9.59 13.52; Si31 7.73 13.35 13.86; B145 7.75 10.16 16.70; H146 7.89 8.46 16.22; H147 6.57 10.05 16.82; H148 8.51 9.98 17.60", "the path's end": "Si11 8.45 7.65 15.02; Si12 10.88 7.65 15.27; Ge15 8.41 11.58 15.03; Si16 10.77 11.49 14.56; Si23 7.82 5.73 13.80; Si27 7.78 9.56 13.79; Si31 7.75 13.46 13.72; B145 7.49 10.90 16.67; H146 7.81 7.64 16.36; H147 6.32 11.12 16.79; H148 8.07 10.18 17.42"}, "notes_on_the_results": {"doubts": ["The path's start lies 1.10 eV above the adsorbed complex. No path up to it was converged, so a higher saddle may lie there. Or a much easier way may start from that complex.", "At the path's start B145–H146 parted already. No saddle was located for that, and one may lie higher.", "The program warned of the lowest product in HSE06-D3(BJ) (dispersion reference change)."]}, "run_times": ["relaxations with the learned potential PET-MAD and D3(BJ) (144 atoms): 31 s on 8 vCPUs (Intel Xeon).", "r²SCAN+rVV10 relaxation in our DFT code, with the learned potential PET-MAD choosing the steps, 13 runs (144 to 150 atoms): 48 to 348 s each on 16 vCPUs (AMD EPYC, Intel Xeon).", "r²SCAN+rVV10 single point in our DFT code, with a search for lower electronic states, 15 runs (144 to 148 atoms): 133 to 441 s each on 16 vCPUs (AMD EPYC).", "search for the step's paths with the learned potential PET-MAD and D3(BJ) (148 atoms): 1,220 s on 16 vCPUs (Intel Xeon).", "r²SCAN+rVV10 relaxation of a molecule in our DFT code, with the learned potential PET-MAD choosing the steps (4 atoms): 18 s on 8 vCPUs (AMD EPYC).", "r²SCAN+rVV10 single point of a molecule in our DFT code, with a search for lower electronic states (4 atoms): 20 s on 8 vCPUs (AMD EPYC).", "r²SCAN+rVV10 search for saddles and their ends in our DFT code, with the learned potential PET-MAD choosing the steps (148 atoms): 624 s on 16 vCPUs (AMD EPYC).", "search for the lowest product with the learned potential PET-MAD and D3(BJ) (148 atoms): 356 s on 16 vCPUs (Intel Xeon).", "rev-vdW-DF2 single point in our DFT code, with a search for lower electronic states, 2 runs (144 to 148 atoms): 59 to 261 s each on 16 vCPUs (AMD EPYC, AMD EPYC 9755).", "RPBE single point in our DFT code, with a search for lower electronic states, 2 runs (144 to 148 atoms): 63 to 194 s each on 16 vCPUs (AMD EPYC 9755, Intel Xeon).", "HSE06-D3(BJ) single point in our DFT code, with a search for lower electronic states (148 atoms): 24 s on one H100.", "rev-vdW-DF2 single point of a molecule in our DFT code, with a search for lower electronic states (4 atoms): 9 s on 8 vCPUs (AMD EPYC).", "RPBE single point of a molecule in our DFT code, with a search for lower electronic states (4 atoms): 6 s on 8 vCPUs (AMD EPYC).", "HSE06-D3(BJ) single point of a molecule in our DFT code, with a search for lower electronic states (4 atoms): 12 s on 8 vCPUs (AMD EPYC).", "HSE06-D3(BJ) single point in our DFT code, with a search for lower electronic states (144 atoms): 21 s on one H200.", "rev-vdW-DF2 single points on 3 structures in our DFT code, with a search for lower electronic states (148 atoms): 245 s on 16 vCPUs (AMD EPYC).", "RPBE single points on 3 structures in our DFT code, with a search for lower electronic states (148 atoms): 224 s on 16 vCPUs (AMD EPYC).", "HSE06-D3(BJ) single points on 3 structures in our DFT code, with a search for lower electronic states (148 atoms): 74 s on one H200.", "r²SCAN+rVV10 force constants by finite differences in our DFT code, 4 runs (144 to 148 atoms): 428 to 798 s each on 16 vCPUs (AMD EPYC).", "r²SCAN+rVV10 force constants by finite differences in our DFT code (4 atoms): 39 s on 8 vCPUs (AMD EPYC)."]}